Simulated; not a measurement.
{"formula": "La3MnGa3Ge2", "space_group": "P-62m", "property": "magnetic ground state among collinear orders", "method": {"name": "r²SCAN", "program": "dft", "known_error": "On metals of V to Ni other than oxides and halides in our tests, it told rightly whether a magnet has a net moment or is an antiferromagnet in 82 of 96, made strong magnets' net moments 14% too large on average, and gave moments to 13 of 22 that have no magnetic order. Its competing phases and elements may have used any of our builds. Put on one zero, their energies agreed within 0.13 meV per atom in nine of ten, but about one magnetic run in fifty ended in another state."}, "notes": ["The moments are spins alone, and a site's is that within a sphere whose radius is about 0.4 of its atom's shortest bond.", "Plain r²SCAN's moments in the antiferromagnetic metals that we tested were about right where the measured ones are large, but 1 to 2 μB too high where those are about 2 μB or less. Plain r²SCAN also gives moments, small or large, to many metals that have no magnetic order."], "caution": "Some of these results are doubtful; see the notes after them.", "values": {"magnetic_order": "antiferromagnetic", "kind_of_order_is_decided_in_this_method": true, "net_moment_μB_per_formula_unit": 0.0, "site_moments_μB": {"Mn": [3.76, -3.76]}, "list_of_orders": [{"order": "the ground state's order (spins opposed in all of the Mn–Mn pairs at 4.39 Å and none at 7.34 Å)", "energy_meV_per_magnetic_atom": -87}, {"order": "spins opposed in all of the Mn–Mn pairs at 4.39 Å and 2/3 at 7.34 Å", "energy_meV_per_magnetic_atom": -63}, {"order": "parallel spins", "energy_meV_per_magnetic_atom": 0}, {"order": "spins opposed in none of the Mn–Mn pairs at 4.39 Å and 2/3 at 7.34 Å", "energy_meV_per_magnetic_atom": 21}]}, "structure": {"cell": {"a": 7.356, "c": 4.364}, "sites": [["La", "3f", 0.408, 0, 0], ["Mn", "1a", 0, 0, 0], ["Ga", "3g", 0.7703, 0, 0.5], ["Ge", "2d", "1/3", "2/3", 0.5]], "relaxed_in": "r²SCAN", "starting_structure": "a calculated one from the Alexandria database"}, "ground_state": {"method": "r²SCAN", "program": "dft", "energy_above_hull_meV_per_atom": 118}, "notes_on_the_results": {"notes": ["By their coarse meshes of k-points, the list's energies can be several meV off.", "Spins are opposed in all of the Mn–Mn pairs at 4.36 Å. The spins form alternating (001) layers, 4.4 Å apart.", "This is the lowest state found from four collinear starts. The list's distances and energies, per Mn, are from rougher runs with fewer k-points, on the structure relaxed from parallel spins. With the two compared states relaxed and with the full k-points, this state lies 88 meV per Mn below parallel spins."]}}